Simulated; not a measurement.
{"material": "amorphous Ti₀.₈Al₀.₂O₁.₉ on 4H-SiC", "family": "amorphous insulators on GaN and silicon carbide", "design": {"channel": "4H-SiC", "host": "Ti", "guest": "Al", "share": 0.2, "nitrogen": 0}, "what": "one cell of amorphous Ti₀.₈Al₀.₂O₁.₉", "formula": "Al8Ti32O76", "method": "Quenched from the melt with the learned potential PET-MAD, which also gave the vibrations, and relaxed with its cell in r²SCAN (our DFT code). The gap with vibrations is from one snapshot, so its difference from the gap at rest is noisy. A gap is at Γ. It passes over one filled level for every 20 anions, and up to as many empty ones that are spread over fewer than ten atoms. The number of empty levels that are passed over is 3 in r²SCAN, 3 in HSE06, and in dielectric-dependent PBE0 3 at rest and 4 in the snapshot. So those four gaps may not all end on the same level. With 3 empty levels passed over in each, and the same filled ones, the gaps would be 3.34, 4.57, 5.30 and 4.98 eV. Our DFT code is version 0.2.0, and VASP is version 6.6.1, in our patched build r10. PET-MAD gives forces in two ways, as the gradient of its energy and by a quicker direct prediction, which needn't agree with it. This cell was quenched with the gradient, and the glasses in the method's own check against measurements with the direct forces. The optical permittivity is from r²SCAN in VASP.", "check_against_measurements": {"summary": "Barriers for holes were compared with 18 photoemission values from three groups, mostly of simple oxides on GaN. A change of insulator within one group's values was 0.63 eV off, against 1.03 eV for predicting no change, but among the metal oxides alone it was hardly better than predicting no change. Barriers for electrons failed the same check (1.6 eV off, no better than no change), and oxynitrides, the interface's own dipole and the other properties are unchecked.", "properties": {"barrier for holes": {"bar": "missed, with an error in a change of 0.63 eV, where 0.5 was allowed and predicting no change gives 1.03", "least_change_taken_as_resolved": "0.65 eV"}}, "failed": {"barrier for electrons": "an error in a change of 1.63 eV, against a bar of 0.50 and 1.60 for predicting no change"}}, "known_limit": "Against 12 measured cases on GaN and SiC, ten of this method's conduction edges were within about 0.8 eV, as often high as low. MgO's was about 3 eV too low, and that of an oxide of Al and Ti 1.5 eV too high. So a change in the barrier for electrons between insulators was no better than predicting none.", "caveats": ["By our own rule, a cell is partly crystallised if its cations' strongest Bragg peak is over half a perfect crystal's. Glassy ones have 0.15 to 0.4 of it, and some lie between.", "The hybrid's gaps of these glasses can miss those of real films by about 2 eV either way. Silica's is 9.9 eV against a measured 8.9 (Afanas'ev and Stesmans, 2000), and MgO's barriers on GaN are 2.3 eV for holes and 0.1 for electrons, against a measured 1.2 and 2.8 (Supardan and colleagues, 2019)."], "quench_ps": 13.8, "partly_crystallised": false, "density_g_cm3": 3.129, "optical_permittivity_zz": 4.07, "gap_ev": {"r2scan": 3.338, "hse06": 4.569, "dielectric_dependent_pbe0": 5.297, "dielectric_dependent_pbe0_with_vibrations": 5.043}, "cations": {"Al": {"anions_around": 4.625, "median_bond_angstrom": 1.811}, "Ti": {"anions_around": 5.188, "median_bond_angstrom": 1.902}}, "largest_force_left_ev_angstrom": 0.042, "structure_from_learned_potential": {"lattice_angstrom": [[11.818, 0.0, 0.0], [0.0, 11.818, 0.0], [0.0, 0.0, 11.818]], "sites_fractional": [["O", 0.8065, 0.1049, 0.2239], ["O", 0.4756, 0.6004, 0.852], ["O", 0.1488, 0.3031, 0.1505], ["O", 0.3058, 0.8774, 0.8136], ["O", 0.715, 0.0483, 0.9161], ["O", 0.2071, 0.8812, 0.3066], ["O", 0.5399, 0.3228, 0.6676], ["Ti", 0.8227, 0.7682, 0.7097], ["O", 0.6618, 0.4428, 0.8114], ["O", 0.472, 0.7628, 0.6717], ["O", 0.0067, 0.5528, 0.9362], ["O", 0.0572, 0.0736, 0.8599], ["O", 0.5093, 0.5519, 0.5885], ["O", 0.4583, 0.034, 0.6967], ["Ti", 0.771, 0.7639, 0.3623], ["O", 0.8935, 0.8234, 0.5874], ["Ti", 0.1995, 0.9354, 0.447], ["Ti", 0.952, 0.6926, 0.9305], ["O", 0.1191, 0.8838, 0.6992], ["O", 0.8914, 0.7256, 0.0781], ["O", 0.4409, 0.9092, 0.138], ["Ti", 0.1091, 0.3444, 0.2995], ["Ti", 0.4169, 0.0665, 0.0922], ["Ti", 0.5809, 0.5853, 0.2304], ["Ti", 0.3718, 0.4824, 0.3773], ["O", 0.645, 0.5102, 0.3801], ["Ti", 0.5285, 0.1722, 0.6295], ["O", 0.7279, 0.4438, 0.5854], ["O", 0.5845, 0.0552, 0.1018], ["Al", 0.0262, 0.4559, 0.8259], ["Ti", 0.8772, 0.4348, 0.5996], ["Ti", 0.29, 0.352, 0.1259], ["O", 0.1148, 0.6157, 0.4908], ["O", 0.807, 0.1012, 0.4978], ["O", 0.9769, 0.24, 0.3029], ["O", 0.5156, 0.6441, 0.1022], ["Al", 0.4252, 0.3945, 0.594], ["O", 0.7203, 0.5668, 0.1663], ["O", 0.8908, 0.2689, 0.5918], ["O", 0.2668, 0.0734, 0.438], ["Ti", 0.518, 0.4029, 0.8221], ["O", 0.1043, 0.4818, 0.6992], ["Al", 0.2539, 0.819, 0.6816], ["O", 0.9071, 0.5775, 0.5533], ["O", 0.1519, 0.1273, 0.6408], ["Al", 0.8208, 0.1566, 0.6628], ["O", 0.5172, 0.4403, 0.9861], ["O", 0.7135, 0.6453, 0.6902], ["O", 0.6985, 0.8716, 0.7217], ["Ti", 0.2231, 0.813, 0.9419], ["Ti", 0.2352, 0.1915, 0.5279], ["Ti", 0.5854, 0.9039, 0.1662], ["Al", 0.4286, 0.6183, 0.709], ["O", 0.2936, 0.0867, 0.1805], ["O", 0.9321, 0.4059, 0.4443], ["O", 0.6708, 0.8375, 0.0347], ["O", 0.5764, 0.1537, 0.4883], ["Ti", 0.9827, 0.5683, 0.4153], ["O", 0.3096, 0.4733, 0.0422], ["O", 0.6006, 0.9346, 0.5314], ["Ti", 0.1925, 0.5575, 0.6056], ["Ti", 0.0673, 0.0235, 0.7168], ["O", 0.3788, 0.0601, 0.9492], ["O", 0.6737, 0.149, 0.706], ["O", 0.5459, 0.2548, 0.8802], ["O", 0.8871, 0.4444, 0.7612], ["Ti", 0.4172, 0.5881, 0.9949], ["Al", 0.9447, 0.1397, 0.1895], ["O", 0.2759, 0.6664, 0.6879], ["O", 0.6044, 0.9804, 0.3022], ["O", 0.6881, 0.7093, 0.4741], ["O", 0.085, 0.7657, 0.9075], ["O", 0.5369, 0.4327, 0.2064], ["Ti", 0.6516, 0.5699, 0.5355], ["O", 0.8977, 0.6782, 0.3461], ["Al", 0.6897, 0.1497, 0.1547], ["O", 0.5401, 0.9042, 0.8466], ["Ti", 0.8758, 0.2572, 0.4277], ["O", 0.2829, 0.8573, 0.5437], ["O", 0.7994, 0.9122, 0.4009], ["Ti", 0.9032, 0.9592, 0.5172], ["O", 0.3667, 0.2469, 0.5881], ["O", 0.198, 0.9082, 0.0533], ["O", 0.1625, 0.293, 0.438], ["O", 0.9084, 0.6576, 0.7763], ["O", 0.6001, 0.2452, 0.2274], ["Ti", 0.6639, 0.0266, 0.4334], ["O", 0.3908, 0.4572, 0.7309], ["O", 0.9156, 0.0369, 0.6668], ["Ti", 0.9799, 0.2003, 0.9079], ["O", 0.305, 0.478, 0.5234], ["Ti", 0.7466, 0.6921, 0.0788], ["O", 0.9439, 0.1917, 0.0514], ["O", 0.31, 0.6986, 0.9869], ["O", 0.7583, 0.6209, 0.9381], ["O", 0.6937, 0.2465, 0.0337], ["O", 0.7405, 0.2992, 0.3864], ["Ti", 0.1828, 0.9784, 0.188], ["Ti", 0.5531, 0.3214, 0.0739], ["Ti", 0.6031, 0.357, 0.3428], ["Ti", 0.6964, 0.8996, 0.889], ["O", 0.8386, 0.8321, 0.8635], ["Al", 0.4139, 0.9814, 0.8328], ["O", 0.059, 0.3223, 0.8765], ["O", 0.4751, 0.375, 0.4353], ["O", 0.0449, 0.9693, 0.4732], ["O", 0.6697, 0.7631, 0.2376], ["O", 0.4395, 0.6018, 0.3271], ["O", 0.8435, 0.2104, 0.8166], ["Ti", 0.5504, 0.8882, 0.6735], ["Ti", 0.6943, 0.1911, 0.8747], ["O", 0.4153, 0.2492, 0.0897], ["O", 0.0479, 0.0365, 0.2041], ["Ti", 0.7707, 0.55, 0.8022], ["O", 0.2864, 0.4041, 0.2745], ["O", 0.0639, 0.4864, 0.3006]]}, "structure_after_r2scan": {"lattice_angstrom": [[11.63, 0.271, 0.165], [0.271, 11.397, -0.055], [0.165, -0.055, 11.873]], "sites_fractional": [["O", 0.8044, 0.1105, 0.2202], ["O", 0.4814, 0.5904, 0.8392], ["O", 0.1675, 0.3089, 0.1642], ["O", 0.3009, 0.9185, 0.7992], ["O", 0.7013, 0.0591, 0.9231], ["O", 0.2247, 0.8634, 0.2885], ["O", 0.5575, 0.3272, 0.6461], ["Ti", 0.8192, 0.7596, 0.7169], ["O", 0.6716, 0.3929, 0.8326], ["O", 0.4518, 0.7766, 0.6739], ["O", 0.0279, 0.5509, 0.9314], ["O", 0.0747, 0.0524, 0.8654], ["O", 0.5178, 0.5494, 0.5894], ["O", 0.4705, 0.0468, 0.7038], ["Ti", 0.7387, 0.7731, 0.3564], ["O", 0.9089, 0.8088, 0.6012], ["Ti", 0.2182, 0.9242, 0.4285], ["Ti", 0.9393, 0.6825, 0.9354], ["O", 0.1325, 0.8488, 0.7254], ["O", 0.8615, 0.6876, 0.082], ["O", 0.4386, 0.9236, 0.1548], ["Ti", 0.1085, 0.3495, 0.3054], ["Ti", 0.4133, 0.0998, 0.1071], ["Ti", 0.5148, 0.6211, 0.2123], ["Ti", 0.3747, 0.4936, 0.3701], ["O", 0.6619, 0.4881, 0.4114], ["Ti", 0.5512, 0.1725, 0.6189], ["O", 0.7497, 0.4472, 0.6332], ["O", 0.5835, 0.0726, 0.1354], ["Al", 0.037, 0.4467, 0.8245], ["Ti", 0.9132, 0.4362, 0.6115], ["Ti", 0.2994, 0.3842, 0.1445], ["O", 0.0998, 0.6216, 0.4789], ["O", 0.8335, 0.0974, 0.5027], ["O", 0.9968, 0.2217, 0.3054], ["O", 0.4493, 0.6717, 0.087], ["Al", 0.4285, 0.3945, 0.5838], ["O", 0.6414, 0.5274, 0.131], ["O", 0.916, 0.2664, 0.6065], ["O", 0.2972, 0.0589, 0.4283], ["Ti", 0.51, 0.392, 0.8169], ["O", 0.0812, 0.4781, 0.6785], ["Al", 0.2876, 0.8164, 0.6781], ["O", 0.8707, 0.5738, 0.5328], ["O", 0.175, 0.1044, 0.6359], ["Al", 0.8439, 0.1546, 0.6779], ["O", 0.4894, 0.4313, 0.9765], ["O", 0.7006, 0.652, 0.7001], ["O", 0.7019, 0.8893, 0.7226], ["Ti", 0.1884, 0.8351, 0.9037], ["Ti", 0.2557, 0.1777, 0.5224], ["Ti", 0.5834, 0.9103, 0.1687], ["Al", 0.4296, 0.6149, 0.7018], ["O", 0.2767, 0.0918, 0.1807], ["O", 0.9781, 0.3986, 0.461], ["O", 0.6595, 0.8337, 0.0355], ["O", 0.6085, 0.1822, 0.4645], ["Ti", 0.9688, 0.5728, 0.4028], ["O", 0.2834, 0.4932, 0.0378], ["O", 0.6073, 0.978, 0.5454], ["Ti", 0.1818, 0.5639, 0.5924], ["Ti", 0.0925, 0.0049, 0.7215], ["O", 0.3897, 0.084, 0.9629], ["O", 0.6923, 0.1543, 0.7022], ["O", 0.5297, 0.2349, 0.8466], ["O", 0.895, 0.4258, 0.7774], ["Ti", 0.3822, 0.5965, 0.9678], ["Al", 0.95, 0.1309, 0.1901], ["O", 0.2767, 0.6561, 0.6775], ["O", 0.6354, 0.9356, 0.3175], ["O", 0.6727, 0.7194, 0.4781], ["O", 0.0447, 0.7899, 0.9382], ["O", 0.4551, 0.4637, 0.2148], ["Ti", 0.6721, 0.5672, 0.5454], ["O", 0.8678, 0.6816, 0.3356], ["Al", 0.6917, 0.1743, 0.151], ["O", 0.5324, 0.9025, 0.848], ["Ti", 0.9128, 0.2436, 0.4434], ["O", 0.2808, 0.8406, 0.5344], ["O", 0.8131, 0.9045, 0.4174], ["Ti", 0.9226, 0.9441, 0.5261], ["O", 0.3858, 0.2378, 0.5811], ["O", 0.2226, 0.9053, 0.0298], ["O", 0.177, 0.2792, 0.4356], ["O", 0.9009, 0.6381, 0.7787], ["O", 0.6239, 0.292, 0.2364], ["Ti", 0.6913, 0.0289, 0.4309], ["O", 0.3868, 0.4444, 0.7263], ["O", 0.9403, 0.0271, 0.6725], ["Ti", 0.9929, 0.1907, 0.9119], ["O", 0.3017, 0.4798, 0.52], ["Ti", 0.7163, 0.6694, 0.0661], ["O", 0.9547, 0.1953, 0.0564], ["O", 0.2778, 0.7001, 0.9104], ["O", 0.7334, 0.6019, 0.9289], ["O", 0.6741, 0.2687, 0.0314], ["O", 0.784, 0.2979, 0.3979], ["Ti", 0.1911, 0.9626, 0.1716], ["Ti", 0.5649, 0.3859, 0.1007], ["Ti", 0.6284, 0.3337, 0.3841], ["Ti", 0.6875, 0.9079, 0.8928], ["O", 0.8266, 0.8209, 0.8699], ["Al", 0.4127, 0.0048, 0.8409], ["O", 0.0788, 0.3074, 0.8692], ["O", 0.4724, 0.3779, 0.4304], ["O", 0.0627, 0.9568, 0.4687], ["O", 0.6375, 0.7327, 0.2246], ["O", 0.4265, 0.6378, 0.3437], ["O", 0.8559, 0.1981, 0.8273], ["Ti", 0.5525, 0.8973, 0.6792], ["Ti", 0.6869, 0.213, 0.8692], ["O", 0.4216, 0.269, 0.1209], ["O", 0.0452, 0.0089, 0.1898], ["Ti", 0.7602, 0.5217, 0.79], ["O", 0.2527, 0.4457, 0.2927], ["O", 0.0265, 0.4869, 0.2809]]}, "run_times": ["r²SCAN and HSE06 on the channel's crystal in our DFT code (8 atoms): 8 s on 16 vCPUs (Intel Xeon).", "melt and quench of the insulator on the channel with PET-MAD, 10 runs (267 atoms): 1,527 to 2,551 s each on 16 vCPUs (AMD EPYC).", "r²SCAN relaxation of the stack in our DFT code, 10 runs (363 atoms): 159 to 641 s each on 16 vCPUs (AMD EPYC, Intel Xeon).", "melt, quench and vibrations of the glass with PET-MAD, on its energy's gradient, 6 runs (116 atoms): 3,878 to 4,154 s each on 4 vCPUs (AMD EPYC).", "r²SCAN relaxation of the glass in our DFT code, 6 runs (116 atoms): 166 to 371 s each on 16 vCPUs (AMD EPYC).", "levels of the glass in our DFT code, once with HSE06 and twice with dielectric-dependent PBE0, 6 runs (116 atoms): 384 to 989 s each on 16 vCPUs (AMD EPYC, Intel Xeon)."]}